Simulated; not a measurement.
{"formula": "PuZrF6", "space_group": "R-3m", "property": "magnetic ground state among collinear orders", "method": {"name": "r²SCAN+U (U = 1 eV on Pu)", "program": "dft", "known_error": "Our tests don't give its error for the magnetic order of a compound of Np or Pu, and it can choose the wrong order, or give one to a crystal that really has none."}, "notes": ["The moments are spins alone, and a site's is that within a sphere whose radius is about 0.4 of its atom's shortest bond.", "The values with spin–orbit coupling rest on a further run, with no atom moved and the spins started along c. All the others leave it out. A small change in an actinide's spin doesn't show that the coupling matters little.", "The moments on plutonium are the spins alone, without the orbital moment, which opposes the spin and is usually as large or larger. The real moments on plutonium, and their order, may be quite different, or they may vanish. With five 5f electrons plutonium's real moment is about 1 μB at most, and with six it is zero, so a larger spin here doesn't mean a larger real moment.", "With spin–orbit coupling a gap in r²SCAN+U is usually too narrow, so it needn't be nearer the real one than the gap without."], "caution": "Some of these results are doubtful; see the notes after them.", "values": {"magnetic_order": "ferromagnetic", "kind_of_order_is_decided_in_this_method": true, "net_moment_μB_per_formula_unit": 6.0, "magnetisation_T": 0.39, "site_moments_μB": {"Pu": 5.14, "Zr": 0.08}, "with_spin_orbit": {"sizes_of_spin_moments_μB": {"Pu": 4.94}, "net_spin_moment_μB_per_formula_unit": 5.86}, "without_it_on_the_same_k_points": {"sizes_of_spin_moments_μB": {"Pu": 5.14}, "net_spin_moment_μB_per_formula_unit": 6.0}, "list_of_orders": [{"order": "parallel spins", "energy_meV_per_magnetic_atom": 0}, {"order": "spins opposed in 1/6 of the Pu–Pu pairs at 6.20 Å", "energy_meV_per_magnetic_atom": 3.7}, {"order": "spins opposed in 2/3 of the Pu–Pu pairs at 6.20 Å", "energy_meV_per_magnetic_atom": 6.0}, {"order": "spins opposed in 1/3 of the Pu–Pu pairs at 6.20 Å", "energy_meV_per_magnetic_atom": 7.6}, {"order": "spins opposed in all of the Pu–Pu pairs at 6.20 Å", "energy_meV_per_magnetic_atom": 8.6}]}, "structure": {"cell": {"a": 6.443, "c": 14.893}, "sites": [["Pu", "3a", 0, 0, 0], ["Zr", "3b", 0, 0, 0.5], ["F", "18h", 0.1488, 0.8512, 0.5783]], "relaxed_in": "r²SCAN+U (U = 1 eV on Pu)", "starting_structure": "a calculated one from the Alexandria database"}, "ground_state": {"method": "r²SCAN+U", "program": "dft", "energy_above_hull_meV_per_atom": 162}, "notes_on_the_results": {"notes": ["By their coarse meshes of k-points, the list's energies can be several meV off.", "The crystal's relaxation began in space group Fm-3m with 8 atoms in the primitive cell, and didn't keep that symmetry.", "This is the lowest state found from five collinear starts. The list's distances and energies, per Pu, are from rougher runs with fewer k-points, on the structure relaxed from parallel spins. With the full k-points, and relaxed only where that promised a gain, the best other state of short period (spins opposed in 2/3 of the pairs at 6.20 Å) lies 6.0 meV per Pu higher. An order that turns over less often, as with two layers up and two down, or unevenly, as with one spin in four, lies closer to parallel spins, at +3.9 meV per Pu with the full k-points, but isn't counted as the best other state.", "The electrons with a U may settle in several states, and this is the lowest that a search found in this cell. The orbitals with a U have less symmetry than the starting structure, and the atoms were free to follow. An order of f orbitals can distort a crystal far more here than it really does."]}}